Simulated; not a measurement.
{"title": "Electromigration: the electrons' wind on Au as it jumps into a vacancy of AuAl", "method": "Plane-wave PAW DFT, at 570 eV with a Fermi–Dirac smearing of 0.1 eV and no spin–orbit coupling, in a cell of 128 sites at the cold lattice. r²SCAN relaxed this named jump's ends, from shaken starts, and its path, by a nudged elastic band of five images that also tried three routes to the side, and searched its start and top for lower electronic states. Other routes through the crystal weren't searched here. On a spline through that band, and with no further relaxation, 11 images (half of them by symmetry) gave self-consistent Hamiltonians on 4×4×4 k-points, which the program projected on s, p and d orbitals on 2×2×2. The highest energy is that of a parabola through the top three. The wind is from our own script, and not from that program. It sets each Hamiltonian into the infinite crystal, solves for the scattered waves at the Fermi level (broadened by 0.06 eV) to all orders, fills them as a current would with one relaxation time for all, and sums their work on the atom and its yielding neighbours. Between images it interpolates the Hamiltonians by a cubic, and takes more points of that wherever the force peaks. PBEsol, RPBE and LAK take the same path, scaled to each one's own volume of the crystal, and start from the same spin state. This is a jump in the bulk, whereas atoms in a thin line mostly move along its boundaries and faces. LAK's energies aren't given.", "our tests": "From cells of 64 sites to ones of 108 or 125, r²SCAN's K changed by 1 to 11% for the own atoms of Al, Cu and Mo, by 9 µΩ·cm (over half of a value near zero) for Rh's, and by 40% for Ni in NiAl. From about 100 sites to twice as many, it changed by 7% for that jump and by 4% for one of Al in CuAl2. Twice as many images changed it by 2% or less for Mn in Cu and Nb in Al3Nb, by 3 and 12 µΩ·cm (17% and nearly all, of values near zero) for Ir in IrAl and Rh in RhSi, and by 6 to 48% for Co in Cu, Rh, Ir, W and Co2Si, whose electronic state seems to switch on the way. A band of 11 images changed it by at most 5% in five crooked jumps, and twice the broadening raised Mo's by 11%. On unrelaxed jumps in PBEsol, a rough second route through the program's own linear response gave the force at the top within about 15% in Cu and Al and 35% in Mo. The single relaxation time is untested, and matters most where electrons and holes nearly cancel.", "lab check": "This method missed its lab check. Against 14 firmly measured effective charges times resistivities, nearly all in noble or simple metals, the main method had the wrong sign in 1 (sodium, whose cold cell distorted), and erred by a factor of 1.7 on average, with a wrong sign counted as tenfold. Against 14 less certain ones it had the wrong sign in 4, and the factor was 3.3. In transition metals its sign was wrong in 3 of 4. Most measurements include the direct force, and laboratories differ severalfold. We found none for Ru, Mo, Rh, Ir, W or a compound.", "host": {"formula": "AuAl", "structure": "space group P2_1/m", "space group": "P2_1/m (11)", "a, b and c in r²SCAN, Å": [6.327, 3.428, 6.341], "α, β and γ, degrees": [90.0, 92.1, 90.0]}, "jump": {"sites": "from the Au site 2e (number 1) to another", "length, Å": 2.96, "in units of a, b and c": [0.38, -0.5, 0.04], "its path, in r²SCAN": "With its copies this jump leads only along chains."}, "result": {"about": "K is the current's work over the whole jump, divided by the jump's length, the charge e and the current density. It's negative where the atom is pushed along the electrons' flow, towards the anode, and K over the metal's resistivity is the wind's part of this jump's effective charge Z*. The field's direct force isn't in it. An element's measured Z* combines all the jumps that carry it through the crystal, and a solute's also has the flow of vacancies around it.", "the wind's coefficient K, in µΩ·cm, for a current along the jump": {"r²SCAN": -268, "PBEsol": -260, "RPBE": -255, "LAK": -265}, "K with the Fermi level 0.05 eV lower and higher, in r²SCAN": [-267, -270], "direction": "As calculated, with the current along the jump, the wind pushes it along the electrons' flow in each method, and their range is 5% of their mean.", "the size of its mean force at 10 MA/cm², in r²SCAN, eV/µm": 0.27, "the highest energy over the start, with no current, eV": {"r²SCAN": 0.98, "PBEsol": 0.93, "RPBE": 0.81}, "rates": {"about": "The common logarithm of (kT/h) exp(−E/kT), per second, for this jump once the vacancy is there, with the highest energy as E. The prefactor is assumed, so it may be a power of ten or two off. In our tests, larger cells changed such barriers by up to 7%, or by up to about 2.5 powers of ten at 105 °C.", "105 °C": {"r²SCAN": -0.2, "PBEsol": 0.5, "RPBE": 2.1}, "400 °C": {"r²SCAN": 5.8, "PBEsol": 6.2, "RPBE": 7.1}}}, "along the path, in r²SCAN": {"the atom's progress along the jump at each image, Å": [0.07, 0.24, 0.48, 0.8, 1.14, 1.48, 1.82, 2.16, 2.48, 2.72, 2.89], "energy at each image, eV": [0.0, 0.06, 0.26, 0.59, 0.88, 0.98, 0.88, 0.59, 0.26, 0.06, 0.0], "K in each stretch between images, µΩ·cm": [-49, -116, -247, -382, -444, -444, -381, -248, -116, -49], "its nearest atoms in r²SCAN, Å": {"at the start": ["1 Al at 2.57", "1 Al at 2.59", "1 Al at 2.62", "1 Al at 2.64", "1 Al at 2.66", "1 Al at 2.73", "1 Au at 2.91"], "at the top": ["2 Al at 2.48", "2 Al at 2.82", "2 Au at 2.82"]}, "the whole defect's resistivity, µΩ·cm per at.%": {"by our script, with Ziman's formula, along the jump": {"at the start": 11.5, "at the middle image": 35.4}}}, "series": ["The electrons' wind on the host atoms in conductors for wiring"], "structures, in r²SCAN": {"crystal": {"primitive vectors, Å": [[0.0, -3.4282, 0.0], [-6.3267, 0.0, -0.0084], [0.2386, 0.0, -6.3361]], "atoms, Å": ["Al -0.4521 -0.857 -1.137", "Al -5.6361 -2.5711 -5.2074", "Al -2.6559 -0.857 -4.2984", "Al -3.4323 -2.5711 -2.046", "Au -4.3635 -0.857 -0.1241", "Au -1.7247 -2.5711 -6.2203", "Au -5.0217 -0.857 -3.1554", "Au -1.0665 -2.5711 -3.189"], "supercell, in primitive vectors": [[4, 0, 0], [0, -1, -2], [-2, 2, 0]]}, "the jump's two sites, Å": [[-4.3635, -0.857, -0.1241], [-1.9633, -2.5711, 0.1157]], "the atom and its nearest at the start, from its first site": ["Au 0.037 -0.075 -0.016", "Al 1.495 -0.043 2.099", "Al -1.503 -1.715 1.265", "Al 0.96 -1.716 -1.839", "Al -2.406 -0.011 -1.02", "Al -1.489 1.697 1.243", "Al 0.915 1.683 -1.916", "Au 2.416 1.586 0.198", "Au -0.663 -0.024 -3.037", "Au 0.037 -3.358 -0.016", "Au -0.895 0.024 3.297", "Au 0.03 3.419 -0.005", "Al 3.881 -0.191 -0.954", "Al 1.493 -3.388 2.101", "Al -2.407 -3.421 -1.019", "Au -3.93 -1.715 0.231", "Au -3.909 1.706 0.23", "Al 1.492 3.404 2.14", "Al -2.393 3.412 -1.023", "Al 1.7 0.006 -4.165", "Au -0.664 -3.405 -3.032"], "the atom and its nearest at the top, from its first site": ["Au 1.2 -0.857 0.119", "Al 1.557 0.083 2.389", "Al 0.843 -1.797 -2.15", "Al 3.729 -0.219 -0.952", "Al -1.329 -1.494 1.192", "Au -0.018 -3.395 -0.058", "Au 2.418 1.681 0.298", "Al 0.933 1.589 -1.8", "Al 1.467 -3.304 2.04", "Al 3.863 -3.311 -0.984", "Au -0.653 0.052 -3.055", "Al -1.463 1.597 1.223", "Au 3.054 -1.765 3.294", "Al -2.34 0.041 -1.054", "Al 4.74 -1.754 1.294", "Au 3.27 -1.791 -3.051", "Au -0.87 0.077 3.29", "Au 2.403 -5.065 0.246", "Au -0.003 3.351 -0.006", "Al 1.76 0.037 -4.162", "Al 0.64 -1.751 4.401"]}, "run_times": ["r²SCAN relaxation of the perfect crystal (8 atoms): 69 s on 8 vCPUs (AMD EPYC).", "r²SCAN relaxations and nudged elastic band in the DFT code (127 atoms): 7,543 s on 16 vCPUs (Intel Xeon 6975P-C).", "r²SCAN single points along a jump, with their models in local orbitals, in the DFT code (127 atoms): 5,135 s on 32 vCPUs (Intel Xeon).", "PBEsol stresses of the perfect crystal, for its volume, in the DFT code (8 atoms): 136 s on 8 vCPUs (AMD EPYC).", "PBEsol single points along a jump, with their models in local orbitals, in the DFT code (127 atoms): 2,311 s on 32 vCPUs (AMD EPYC).", "RPBE stresses of the perfect crystal, for its volume, in the DFT code (8 atoms): 139 s on 8 vCPUs (AMD EPYC).", "RPBE single points along a jump, with their models in local orbitals, in the DFT code (127 atoms): 2,586 s on 32 vCPUs (AMD EPYC).", "LAK stresses of the perfect crystal, for its volume, in the DFT code (8 atoms): 95 s on 8 vCPUs (Intel Xeon).", "LAK single points along a jump, with their models in local orbitals, in the DFT code (127 atoms): 3,668 s on 32 vCPUs (Intel Xeon).", "r²SCAN residual resistivity in the DFT code (127 atoms): 1,488 s on 16 vCPUs (Intel Xeon)."]}